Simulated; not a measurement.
{"material": "amorphous Si₇₁P₁₅Zr₁₄ oxide", "nominal_atomic_percent": {"O": 67.48, "P": 4.88, "Si": 23.09, "Zr": 4.55}, "how_its_cells_were_made": "The learned potential PET-MAD-S 1.6 cooled 6 melts of about 100 atoms (starting temperature 4400 to 4500 K) at 96 to 99 K/ps, with its pressure corrected to DFT's, to 45% of their starting temperature, and then to 300 K in a few ps. VASP, in r²SCAN+rVV10 without spin, then relaxed each glass's atoms and volume at 0 K. Springs kept the hot anions from pairing. So fast a quench leaves more disorder than a real glass has, and the composition may really crystallise or unmix.", "cell": "Number 5 of 6. One cell's values scatter about the glass's.", "atoms_in_the_cell": {"O": 66, "P": 4, "Si": 23, "Zr": 5}, "structure": {"method": "A learned potential's quench, last relaxed in r²SCAN+rVV10 by our DFT code.", "cubic_cell_side_angstrom": 11.104, "positions_angstrom": {"O": [[9.34, 0.12, 6.27], [1.23, 7.04, 11.05], [8.67, 1.74, 4.48], [2.11, 1.92, 5.02], [4.32, 8.78, 5.65], [3.22, 5.83, 3.14], [6.83, 7.44, 3.28], [2.06, 10.44, 1.59], [7.01, 4.71, 1.03], [2.79, 11.03, 7.79], [5.73, 8.36, 7.65], [6.32, 3.32, 9.09], [3.53, 8.29, 0.08], [5.86, 7.5, 10.18], [10.75, 4.81, 10.98], [9.24, 6.09, 7.37], [10.93, 3.25, 4.07], [3.91, 1.19, 1.96], [6.08, 10.96, 2.86], [8.1, 9.37, 1.46], [8.37, 3.32, 7.59], [5.32, 5.88, 4.77], [5.1, 3.07, 0.26], [1.14, 10.65, 10.1], [1.42, 5.19, 9.14], [9.47, 8.6, 6.54], [8.1, 7.77, 8.8], [0.31, 10.07, 7.52], [10.42, 6.87, 9.33], [0.98, 1.82, 8.91], [3.64, 3.96, 4.9], [5.07, 4.18, 2.64], [7.48, 1.2, 8.67], [6.81, 9.6, 5.36], [1.92, 9.79, 5.59], [3.75, 6.43, 9.25], [2.41, 8.44, 7.83], [4.6, 1.31, 9.24], [9.64, 7.94, 2.9], [4.0, 2.08, 6.81], [10.98, 0.7, 4.51], [2.12, 1.54, 0.08], [2.36, 6.9, 5.43], [9.75, 5.29, 2.55], [8.97, 7.07, 0.54], [0.81, 6.64, 3.19], [3.25, 5.2, 7.22], [7.53, 6.94, 5.7], [3.75, 10.7, 3.99], [10.72, 9.1, 0.78], [6.78, 9.9, 9.56], [8.31, 5.44, 9.61], [3.66, 3.73, 9.37], [8.6, 2.9, 10.12], [10.03, 6.46, 4.97], [9.16, 10.3, 8.68], [4.83, 1.78, 4.35], [4.58, 5.73, 0.51], [8.38, 0.49, 10.97], [1.35, 1.71, 2.55], [2.75, 8.39, 3.43], [7.66, 4.84, 4.09], [9.06, 2.72, 1.52], [10.78, 1.41, 11.05], [5.27, 10.89, 7.12], [9.02, 10.43, 3.91]], "P": [[9.01, 6.5, 8.83], [0.98, 1.1, 10.18], [9.47, 0.47, 4.77], [7.74, 2.75, 8.76]], "Si": [[4.73, 0.62, 3.23], [0.83, 1.98, 4.05], [4.15, 0.78, 7.76], [2.96, 5.03, 8.79], [1.85, 9.85, 7.22], [6.59, 8.38, 9.09], [4.9, 2.81, 9.79], [2.36, 0.9, 1.58], [9.24, 1.85, 0.15], [3.13, 9.41, 4.61], [4.36, 7.04, 10.68], [5.64, 9.5, 6.4], [3.64, 2.41, 5.27], [9.08, 7.09, 6.09], [7.97, 11.0, 9.52], [6.88, 6.24, 4.37], [9.85, 10.0, 7.26], [4.34, 4.93, 3.85], [5.43, 4.45, 1.08], [0.46, 5.95, 10.21], [2.24, 6.9, 3.83], [9.39, 8.42, 1.32], [10.33, 6.57, 3.38]], "Zr": [[9.04, 3.51, 3.47], [8.88, 5.13, 0.53], [7.3, 9.44, 3.28], [3.58, 7.12, 6.97], [1.56, 9.07, 0.24]]}}, "density": {"method": "The volume that VASP's r²SCAN+rVV10 gave after the learned potential's quench.", "known_error": "It was 4% from the measured density (root mean square) in 45 oxide glasses and dense films.", "g_per_cm3": 2.77}, "thermal_conductivity": {"method": "Calculated by the harmonic theory of Allen and Feldman, in r²SCAN+rVV10 without spin, by our plane-wave PAW DFT code. That relaxed the cell's atoms again at its volume, to 0.003 eV/Å, and found its force constants by perturbation theory, at 500 eV and Γ. They were interpolated to 4×4×4 wavevectors, with the long-ranged forces of the Born charges. A mode's diffusivity sums its couplings to the others by the heat flux, and we gave that sum's delta function a Gaussian's standard deviation of 1.5 meV, which is four spacings of the lower half of the modes. The modes have Bose–Einstein statistics, and the structure is frozen at every temperature. Anharmonicity, the long free paths of sound waves, any electrons' heat and a film's interfaces are left out.", "known_error": "It usually reads low, and it failed its check on films. For about 55 bulk oxide glasses at room temperature, it gave a median 0.8 of the measured value, and 0.65 to 1.1 for eight in ten. About a quarter of those were measured as diffusivities, which we multiplied by our own heat capacities. For 19 oxide and nitride films the median was 0.8 too, but that range was 0.5 to 1.6, and it predicted the changes between one laboratory's films no better than assuming none. In–Zn and In–Ga–Zn oxides read 0.45 to 0.75, and no oxide of Hf or Zr could be checked. Other temperatures are nearly unchecked, and the cold values can be much lower still, as Si₃N₄'s was at 100 K.", "at_300_k_w_per_m_k": 0.747, "along_x_y_and_z_at_300_k_w_per_m_k": [0.898, 0.689, 0.653], "by_temperature_w_per_m_k": {"100 K": 0.391, "150 K": 0.53, "200 K": 0.625, "250 K": 0.694, "300 K": 0.747, "400 K": 0.822, "500 K": 0.871, "600 K": 0.903}}, "dielectric_response": {"method": "Perturbation theory in r²SCAN+rVV10 by our DFT code, on a shifted 2×2×2 mesh, with the ions' part from the harmonic modes at Γ. One soft mode can dominate that part in a cell.", "known_error": "These weren't themselves checked against measurements. In 356 oxide cells both constants were a median 2% above those of a method in VASP, whose static constant erred by about 25% against measured oxides. That one was 1.6 to 1.8 times too high for five of nine films with much La or Zr, and only 0.4 to 0.6 of the four highest measured constants, those of Nb₂O₅, SrTa₂O₆, LaLuO₃ and a bismuth borate.", "electronic_dielectric_constant": 2.51, "static_dielectric_constant": 5.49, "mean_born_charges_e": {"O": -1.74, "P": 3.62, "Si": 3.38, "Zr": 4.49}}, "run_times": ["r²SCAN+rVV10 relaxation, perturbation theory with a field and Allen–Feldman sums in our DFT code (98 atoms): 482 s on 16 vCPUs (AMD EPYC)."]}